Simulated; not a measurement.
{"formula": "Sr2CaIrO6", "space_group": "I4/m", "property": "phonon spectrum", "method": {"name": "harmonic phonons by finite displacements in r²SCAN", "program": "Our DFT code for the forces and phonopy 4.13 for the interpolation, with our own scripts for the force constants and sums", "known_error": "In our tests of r²SCAN, 11 of 136 crystals with a measured structure had an imaginary mode, and in 7 crystals whose lowest mode was at 20i to 73i cm⁻¹, VASP's lay within 9 cm⁻¹ of it."}, "notes": ["The force constants are from frozen waves at 4 distinct wavevectors, on a superlattice that is at least 11 Å across.", "The LO–TO splitting is from Born charges and ε∞ found by perturbation theory in our DFT code with PBEsol+U, on the crystal as relaxed in PBEsol+U, with a U of 2.5 eV on Ir, so the longitudinal modes and the highest frequency are less sure than the rest.", "The zone's boundary is listed only where a wave doubles the cell.", "The dispersion's lines are in the reciprocal axes of the conventional cell, and run from Γ up to the wave that doubles the primitive cell. A point with * is interpolated, which is least sure for the lowest branches, and can make a real mode imaginary. At ζ = 0 the longitudinal modes have their shift for that direction.", "A negative frequency is an imaginary one.", "Wavevectors q are in the reciprocal axes of the conventional cell.", "The values leave out spin–orbit coupling.", "The remaining notes are on the crystal's structure and ground state.", "The magnetic orders were compared without spin–orbit coupling, which is strong on Ir, and can change which is lowest.", "r²SCAN can choose the wrong magnetic order, or give one to a crystal that really has none."], "caution": "Some of these results are doubtful; see the notes after them.", "values": {"has_imaginary_modes": true, "most_imaginary_frequency_cm-1": -68, "most_imaginary_at": "Γ", "highest_frequency_cm-1": 773, "optical_frequencies_at_gamma_cm-1": [-68, -68, 103, 103, 133, 133, 135, 148, 227, 248, 248, 279, 279, 293, 303, 347, 347, 347, 381, 381, 400, 592, 597, 607, 607, 631, 772], "frequencies_at_zone_boundary_cm-1": {"q = (1/2, 1/2, 0)": [-49, 66, 87, 87, 102, 105, 114, 124, 124, 128, 184, 203, 236, 263, 275, 286, 298, 310, 344, 361, 379, 387, 416, 421, 593, 619, 631, 638, 688, 753], "q = (1/2, 0, 1/2)": [51, 56, 76, 85, 95, 95, 119, 136, 142, 145, 154, 194, 261, 267, 277, 284, 291, 310, 343, 361, 367, 377, 411, 420, 602, 604, 615, 615, 748, 751], "q = (0, 0, 1)": [64, 64, 64, 64, 95, 105, 105, 128, 147, 181, 181, 223, 229, 229, 274, 302, 302, 303, 344, 344, 368, 368, 419, 439, 605, 605, 608, 643, 703, 735]}, "dispersion_cm-1": {"(ζ, 0, 0)": {"ζ = 0": [-68, -68, 0, 0, 0, 103, 133, 133, 134, 135, 148, 227, 248, 256, 279, 293, 298, 303, 347, 347, 381, 381, 386, 400, 592, 597, 607, 631, 697, 772], "ζ = 1/2*": [41, 73, 74, 90, 90, 103, 113, 124, 131, 139, 152, 196, 256, 273, 291, 292, 298, 300, 344, 350, 365, 382, 412, 423, 597, 604, 610, 638, 723, 763], "ζ = 1": [64, 64, 64, 64, 95, 105, 105, 128, 147, 181, 181, 223, 229, 229, 274, 302, 302, 303, 344, 344, 368, 368, 419, 439, 605, 605, 608, 643, 703, 735]}, "(ζ, ζ, 0)": {"ζ = 0": [-68, -68, 0, 0, 0, 103, 133, 133, 134, 135, 148, 227, 248, 256, 279, 293, 298, 303, 347, 347, 381, 381, 386, 400, 592, 597, 607, 631, 697, 772], "ζ = 1/4*": [-62, 57, 60, 81, 99, 99, 116, 124, 134, 141, 148, 192, 260, 267, 280, 290, 297, 298, 343, 348, 383, 395, 400, 405, 596, 605, 617, 633, 702, 770], "ζ = 1/2": [-49, 66, 87, 87, 102, 105, 114, 124, 124, 128, 184, 203, 236, 263, 275, 286, 298, 310, 344, 361, 379, 387, 416, 421, 593, 619, 631, 638, 688, 753]}, "(0, 0, ζ)": {"ζ = 0": [-68, -68, 0, 0, 0, 103, 103, 133, 133, 135, 163, 227, 248, 248, 279, 279, 303, 313, 347, 347, 381, 381, 400, 400, 592, 597, 607, 607, 706, 772], "ζ = 1/2*": [31, 31, 67, 67, 104, 104, 110, 117, 136, 136, 167, 223, 246, 246, 277, 288, 288, 301, 345, 345, 377, 377, 411, 419, 602, 606, 606, 609, 711, 757], "ζ = 1": [64, 64, 64, 64, 95, 105, 105, 128, 147, 181, 181, 223, 229, 229, 274, 302, 302, 303, 344, 344, 368, 368, 419, 439, 605, 605, 608, 643, 703, 735]}}, "density_of_states": {"bin_width_cm-1": 40, "percent_of_modes": [1, 8, 13, 12, 3, 2, 8, 11, 6, 7, 6, 0, 0, 0, 3, 10, 0, 2, 4, 1], "percent_imaginary": 1.1}, "mean_frequency_cm-1": null, "zero_point_energy_meV_per_atom": null, "vibrational_entropy_J_per_K_mol_atoms": null, "isochoric_heat_capacity_J_per_K_mol_atoms": null}, "structure": {"cell": {"a": 5.744, "c": 8.324}, "sites": [["Sr", "4d", 0, 0.5, 0.25], ["Ca", "2a", 0, 0, 0], ["Ir", "2b", 0, 0, 0.5], ["O", "4e", 0, 0, 0.2684], ["O", "8h", 0.2105, 0.3319, 0]], "relaxed_in": "r²SCAN", "starting_structure": "a calculated one from the Open Quantum Materials Database"}, "ground_state": {"method": "r²SCAN", "program": "our DFT code", "energy_above_hull_meV_per_atom": 13, "magnetic_order": "antiferromagnetic"}, "notes_on_the_results": {"notes": ["There are imaginary modes at 2 of the 4 wavevectors that were calculated. The lowest calculated mode is 68i cm⁻¹ at Γ. It has 81% of its kinetic energy on O and 19% on Sr. O moves furthest. So the crystal would distort at 0 K, unless zero-point motion prevents it. Heat can make such a structure stable, which harmonic phonons can't show.", "The optical frequencies at Γ are without the shift of the longitudinal modes, which takes none above the highest.", "The sums over the modes don't count as values, since they need every mode to be real. With every imaginary mode, which is 1.1% of all, taken as a real one of the same size, the sums over the zone give a mean frequency of 307 cm⁻¹, a zero-point energy of 57.2 meV per atom, and at 298 K an entropy of 24.7 and a heat capacity of 20.1 J/(K·mol of atoms). The lowest gap in the spectrum runs from 315 to 341 cm⁻¹.", "The forces are those of its calculated antiferromagnetic order at 0 K.", "The remaining notes are on the crystal's structure and ground state.", "The crystal lies 13 meV per atom above another structure of this formula, one from the Materials Project in space group P2_1/c.", "Without a U, the gap in r²SCAN of a compound with moments on an open d shell can be several times too narrow."]}, "run_times": {"this_property": ["Our DFT code, r²SCAN single point, 47 runs (spin-polarised): from 20 s (20 atoms, 256 k-points) to 3.4 min (40 atoms, 128 k-points) on 16 vCPUs, summing to 58 min.", "Our DFT code, PBEsol+U single point, 13 runs (20 atoms, spin-polarised): from 11 s (36 k-points) to 50 s (150 k-points) on 4 vCPUs (Intel Xeon), summing to 4.2 min.", "Our DFT code, PBEsol+U single point (20 atoms, 256 k-points, spin-polarised): 17 s on 16 vCPUs (Intel Xeon).", "Our DFT code, PBEsol+U search for the lowest filling of the orbitals, 2 runs (20 atoms, 8 k-points, spin-polarised, light settings): 9 to 10 s each on 4 vCPUs (Intel Xeon).", "Our DFT code, PBEsol+U relaxation (20 atoms, 64 k-points, spin-polarised, 6 steps): 9 s on 16 vCPUs (AMD EPYC).", "Our DFT code, PBEsol+U single point with band energies, 2 runs (20 atoms, 150 k-points, spin-polarised): 8 s (bands at 6 k-points) and 68 s (bands at 81 k-points) on 16 vCPUs.", "Our DFT code, PBEsol+U DFPT permittivity and Born charges with their ground state (20 atoms, 150 k-points, further k-points of its own for the field's response, spin-polarised): 4.1 min on 16 vCPUs (Intel Xeon).", "phonopy, phonon spectrum and thermal properties from given force constants (10 atoms): 6 s on 4 vCPUs (AMD EPYC).", "phonopy, phonon density of states from given force constants (10 atoms): 4 s on 4 vCPUs (AMD EPYC).", "phonopy, phonon dispersion from given force constants (10 atoms): 2 s on 4 vCPUs (AMD EPYC).", "Together these used 17 vCPU-hours."]}}